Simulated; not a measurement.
{"formula": "MnPtAl", "space_group": "P6_3/mmc", "property": "magnetic moments under pressure", "method": {"name": "r²SCAN, from cells of slightly less and more volume with the shape and atoms relaxed, at 0 K", "program": "dft", "known_error": "In our tests of r²SCAN on three strongly magnetic metals, the net moment's fall with pressure was within 12% of the measured one in two of them, but three times too small in YFe₂, and in 29 crystals whose d ln m/d ln V was 1 or more, another meta-GGA found no magnetic order in half, and typically differed by a factor of two in the rest."}, "notes": ["r²SCAN can give V, Cr or Mn moments that are too large, or that the real metal lacks, and may then make it far too soft. In one test, on ten metals in which a third or more of the atoms were of those elements and had at least 1 μB, three bulk moduli were 24 to 43% below the measured ones, and the rest within 18%.", "The values leave out spin–orbit coupling.", "The remaining notes are on the crystal's structure and ground state.", "r²SCAN can give a metal moments that are too large, or that the real one lacks, and can choose the wrong order.", "r²SCAN's large moments on Mn made several metals' volumes over 5% too large in our tests."], "structure": {"cell": {"a": 4.328, "c": 5.506}, "sites": [["Mn", "2a", 0, 0, 0], ["Pt", "2c", "1/3", "2/3", 0.25], ["Al", "2d", "1/3", "2/3", 0.75]], "relaxed_in": "r²SCAN", "starting_structure": "a calculated one from the Materials Project"}, "values": {"log_moment_slope_with_log_volume": 0.39, "hydrostatic_bulk_modulus_GPa": 151}, "ground_state": {"method": "r²SCAN", "program": "dft", "energy_above_hull_meV_per_atom": 0, "magnetic_order": "ferromagnetic"}, "notes_on_the_results": {"notes": ["With 2% less and more volume (steps of 0.02 in ln V), and the shape and atoms relaxed, in the same magnetic order, the pressure changes by +3.16 and −2.88 GPa, which is a bulk modulus of 151 GPa. Each 1% of volume changes a by 0.26% and c by 0.48%.", "The integral of the spin density's size, which is 1.49 μB per atom, changes by −0.81% when squeezed and by +0.77% when stretched, so d ln m/d ln V is 0.39. The net moment changes by −0.026 and +0.022 μB per formula unit."]}, "run_times": {"this_property": ["r²SCAN relaxation in a fixed cell, 5 runs (6 atoms, 1,296 k-points, spin-polarised, 1 step): 6 to 8 s each on 16 vCPUs (AMD EPYC), summing to 32 s."]}}